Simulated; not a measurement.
{"formula": "V5Si", "space_group": "Cmmm", "property": "vacancy", "of": {"defect": "Si vacancy", "charge": 0}, "method": {"name": "r²SCAN supercell, relaxed in a fixed cell", "program": "dft", "known_error": "In 25 pure metals the vacancy's energy was 0.3 eV from the measured one on average and up to 1.1 eV off; no alloy or metallic compound was checked, and of magnetic compounds only two oxides, whose O vacancies were 0.3 and 0.9 eV too high."}, "notes": ["It is in an antiferromagnetic supercell of 96 atoms that repeats every 10.3 Å.", "In the compound the chemical potential of Si is at most its element's, and wherever it is lower, the vacancy costs less by as much."], "caution": "The crystal's structure or ground state is in some doubt; see the notes after the results.", "values": {"formation_energy_with_its_atom_put_in_its_element_eV": 3.92, "the_same_with_no_atom_moved_eV": 4.28, "element_as": "Si (space group Fd-3m)", "change_of_net_moment_muB": 0.0}, "structure": {"cell": {"a": 4.076, "b": 12.319, "c": 3.12}, "sites": [["V", "2a", 0, 0, 0], ["V", "4i", 0, 0.3305, 0], ["V", "4j", 0, 0.1595, 0.5], ["Si", "2c", 0.5, 0, 0.5]], "relaxed_in": "r²SCAN", "starting_structure": "a calculated one from the Alexandria database"}, "ground_state": {"method": "r²SCAN", "program": "dft", "energy_above_hull_meV_per_atom": 69, "magnetic_order": "antiferromagnetic", "kind_of_order_is_decided_in_this_method": false}, "notes_on_the_results": {"notes": ["Relaxing moves the nearest atoms: 12 V by between 0.13 Å inwards and 0.09 Å outwards.", "A learned potential (PET-OMat) gave DFT its first guess, and found no other low minimum by pushing the atoms around this vacancy.", "The remaining notes are on the crystal's structure and ground state.", "The magnetic order is undecided, since the lowest states are too close to rank with confidence. Only some starts reach its moments, and DFT often gives such a metal moments that the real one lacks, so this one's may not be real."]}, "run_times": {"this_property": ["The learned potential PET-OMat, relaxations of a supercell with a vacancy (95 atoms, 1 defect position): 47 s on 16 vCPUs (AMD EPYC).", "r²SCAN relaxation in a fixed cell, 2 runs (16 k-points, spin-polarised): 2.7 min (95 atoms, 5 steps) and 2.8 min (96 atoms, 4 steps) on 16 vCPUs (AMD EPYC).", "r²SCAN single point, 3 runs (spin-polarised): from 30 s (12 atoms, 1,024 k-points) to 14 min (95 atoms, 128 k-points) on 16 vCPUs (AMD EPYC), summing to 17 min.", "r²SCAN single point (12 atoms, 128 k-points, spin-polarised): 17 s on 4 vCPUs (AMD EPYC).", "Together these used 6.1 vCPU-hours.", "Its runs, timed or not, include those on the perfect crystal, but not any shared ones behind its element's energy."]}}